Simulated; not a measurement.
{"subject": "A step of wet etching: the Ga–As bond of Ga(OH)₂(H₂O)–AsH₂, attacked in water by H₃PO₄, with 4 further water molecules", "context": "The cluster is a free molecule that stands for one site of GaAs, with no lattice to hold it. A metal starts with at most four neighbours here, fewer than it has in many solids, and so may react far more easily than its film. Its levels include its uptake of water, which is taken to be fast, so they aren't like for like with a nonmetal's. It can take up only the case's own few waters, which it shares with any second metal, so it may still have too few. The etchant is met in hot phosphoric acid. Clusters and etchants are crossed systematically, so this needn't be a workable etch, and one step's rate isn't a film's etch rate.", "cluster_smiles": "[OH][Ga:1]([OH])(<-[OH2])[AsH2:2]", "etchant_smiles": "[OH:3]P(O)(O)=O", "numbered_atoms": "1 is the centre, 2 leaves it, and 3 or an atom like it attacks. Protons on N, O, S and halogens are free to move, so the names are of the starting forms.", "total_charge": 0, "method": {"search": "A learned potential (OrbMol-v2), with a correction for the solvent that we fitted to DFT, searched at random for the complexes, intermediates and saddles, with protons passing directly or by way of the other molecules. It kept only paths on which the named etchant breaks the named bond, though a water may bind the centre too, and which leave the cluster's other bonds whole. So an attack by another of the molecules, on another bond or on a capping group may be faster. Most of that search ran on a quicker network that we taught to copy the potential, which then refined the lowest. A second search tried more of the waters on each metal, and other ways of sharing them and their protons, at the minima and saddles of the likelier paths, and a third did so again at those that then seemed to decide the barrier. DFT converged those that seemed clearly lower, and ωB97M-V chose among them. B3LYP-D4 binds each of a metal's ligands about 10 kJ/mol more weakly than ωB97M-V. That, and its liking for H₃O⁺, were then allowed for in choosing those forms, the paths and the side wells. All structures are closed shells, so no path by way of radicals, or of the solid's own electrons and holes, was searched.", "structures_and_vibrations": "B3LYP-D4 in PySCF, in a C-PCM continuum of water with SMD's radii (but at least 2 Å for metals), then converged the lowest candidates, followed each saddle downhill to both its ends by relaxations in short steps, and gave the vibrations, by differences of its forces. Its basis is def2-SVP on H to F, and def2-TZVP on heavier atoms without the main groups' f functions, with diffuse functions on N, chalcogens and halogens. Every structure, vibration and energy here is from DFT or beyond. ", "energies": "Final energies are single points by PySCF, in the def2-TZVPD basis with density fitting, in SMD's continuum of water at 25 °C, with SMD18's radii for Br and I and at least 2 Å for each metal. Elements past Kr have def2's scalar-relativistic core potentials, and there is no other relativity, no spin–orbit coupling and no counterpoise correction. The second continuum is C-PCM, with 1.2 times the van der Waals radii (1.32 Å for H, and at least 2.4 Å for metals) and no surface tensions. The values in a vacuum are on the same structures. There most ions with two or more negative charges don't bind their last electrons, which only the basis holds in. CCSD(T) is a composite estimate of its basis limit in a vacuum, with ωB97M-V's solvation energy added: Hartree–Fock in quadruple zeta, MP2's correlation extrapolated from triple and quadruple zeta (both by PySCF), and Psi4's DLPNO-CCSD(T) less its local MP2 in triple zeta, with its normal cut-offs, but for a tight one on pairs and looser ones on triples. The bases are jun-cc-pV(n+d)Z for H, B to F and Al to Cl, cc-pwCVnZ for the d block, and aug-cc-pwCVnZ less its highest diffuse shell for the heavier p block, with core potentials from Cu on. The d block's outer cores and the heavier p block's d shells are correlated, and other cores are frozen. On 14 small reactions of ours, the local approximation was 0.014 eV (0.6% of their mean size) from canonical CCSD(T) on average, and at most 0.04 eV (3%), and bound every complex a little too weakly.", "charges_and_bond_orders": "Charges, Wiberg's bond orders (both in intrinsic atomic orbitals) and frontier levels are ωB97M-V's in SMD. Atoms are numbered by their lines in that point's own structure, and angles are in degrees.", "free_energies": "A free energy adds to each method's energy the zero-point and thermal terms of a rigid rotor and harmonic oscillator, with Grimme's free-rotor entropy for soft modes, at 1 mol/L. Each state is the lowest arrangement that was found for it, with no symmetry number or entropy of conformers, so values are for one bond. Changes of conformer and of hydrogen bonds, the moves of protons away from an intermediate's centre or within the reactants' and products' complexes, and a metal's uptake of water are all taken to be fast.", "barriers_and_rates": "The barrier is the largest rise in free energy along the path, from the separate reactants, their complex, or any intermediate that is reached before that rise's top. B3LYP-D4, with estimated thermal terms, judges which minima off the path are so reached. But where such a minimum seemed deep enough to raise the barrier, and its way in lay within about 30 kJ/mol of that top, ωB97M-V at 25 °C settles it for all methods. Every method's barrier is along the path that is lowest by ωB97M-V, which needn't be its own lowest. Rates are Eyring's, with no tunnelling or recrossing. The continuum is that of pure water at 25 °C at every temperature, which is a rough stand-in for a hot or concentrated bath, and its own entropy is counted in the energy. Bringing molecules together costs a gas's entropy here, so a barrier from the separate reactants probably grows too fast with temperature, by roughly 15 kJ/mol in 100 K, and these rates give no reliable activation energy."}, "known_errors": "These calculations missed their check against measurements, in every method. On 31 measured rates of molecules in water, ωB97M-V's barriers are 13 kJ/mol (17%) off on average, which is over a hundredfold in rate. It orders 49 of 53 clearly different pairs of molecules' rates rightly, but its differences are about as far off as the measured ones are large. Against 19 etch rates of Si, Ge and their compounds, each taken as one site's barrier, it's 27 kJ/mol (30%) off, and orders only 16 of 21 clear pairs rightly, so it doesn't predict selectivities. Its 22 activation energies are 30 kJ/mol (51%) too low on average. No molecule tested an oxidation, fluoride's attack on Si, or any bond of Si or Ge but Si–O, and nothing tested HfO₂, ZrO₂, a low-k film or any III–V compound but AlN. For metals, ωB97M-V's barriers are 15 kJ/mol (29%) too low on average for eight exchanges on dissolved Al and Ga. Against nine etch rates of metals' oxides they are 44 (54%) too low, and order only 8 of 14 clear pairs rightly. In our own tests, three new searches in place of the one, with an earlier and less thorough way of following them up, moved 102 barriers by 4 kJ/mol (6%) on average, 13 of them by over 10, and by at most 26. Converging and vibrating the structures again in a triple-zeta basis on every atom moved 21 smaller cases' barriers by 1.2 kJ/mol (1.4%) on average, and by at most 4. The forces leave out the grid's response. Adding it, on a finer grid, moved 34 structures' free energies by 0.3 kJ/mol on average (0.4% of a typical barrier), and by at most 3.", "separate_reactants": {"about": "The zero of every level is the cluster alone at 1 mol/L, and the etchant together with its waters at 1 mol/L, each in the continuum. Its metal has taken up no more water there, so the other levels include any that it then binds.", "cluster": {"centre": "Ga2", "centre's_charge": 1.08, "centre's_neighbours": [{"atoms": "Ga2–As5", "group": "AsH₂, which leaves", "length_ang": 2.428, "bond_order": 0.95, "charge": -0.14}, {"atoms": "Ga2–O1", "group": "OH", "length_ang": 1.856, "bond_order": 0.68, "charge": -0.94, "hydrogen_bonds_accepted": 0, "angle_from_the_leaving_atom": 122}, {"atoms": "Ga2–O3", "group": "OH₂", "length_ang": 2.097, "bond_order": 0.33, "charge": -0.68, "hydrogen_bonds_accepted": 0, "angle_from_the_leaving_atom": 106}, {"atoms": "Ga2–O4", "group": "OH", "length_ang": 1.854, "bond_order": 0.68, "charge": -0.94, "hydrogen_bonds_accepted": 0, "angle_from_the_leaving_atom": 123}], "highest_filled_eV": -8.891, "lowest_empty_eV": 0.555}, "etchant_with_its_waters": {"molecules": "H₃PO₄ + 4 H₂O", "highest_filled_eV": -11.133}}, "mechanism": "binding first: the metal takes a new group, beside its waters or in place of one, and the bond breaks afterwards", "lowest_path_found": [{"point": "the reactants' complex", "molecules": "AsGaH₇O₃⁺ + H₂PO₄⁻ + 4 H₂O", "free_energy_at_25_C_kJ_per_mol": {"ωB97M-V": -20.2, "PBE0-D3(BJ)": -30.9, "r²SCAN-D4": -29.7, "LC-ωPBE-D3(BJ)": -21.2, "ωB97M-V in C-PCM": -18.8}, "energy_without_thermal_terms_by_ωB97M-V_kJ_per_mol": -100.2, "centre": "Ga2", "centre's_charge": 1.07, "centre's_neighbours": [{"atoms": "Ga2–As5", "group": "AsH₂, which leaves", "length_ang": 2.41, "bond_order": 1.02, "charge": -0.07}, {"atoms": "Ga2–O1", "group": "OH", "length_ang": 1.866, "bond_order": 0.65, "charge": -0.86, "hydrogen_bonds_accepted": 1, "angle_from_the_leaving_atom": 130}, {"atoms": "Ga2–O3", "group": "OH₂", "length_ang": 1.957, "bond_order": 0.47, "charge": -0.72, "hydrogen_bonds_accepted": 0, "angle_from_the_leaving_atom": 113}, {"atoms": "Ga2–O4", "group": "OH₂", "length_ang": 1.973, "bond_order": 0.45, "charge": -0.72, "hydrogen_bonds_accepted": 0, "angle_from_the_leaving_atom": 111}]}, {"point": "saddle 1", "what": "Between the two ends of its descents, Ga2–O10 forms.", "unstable_mode_per_cm": "55i", "that_mode_mostly_changes": ["Ga2–O10"], "free_energy_at_25_C_kJ_per_mol": {"ωB97M-V": 9.7, "PBE0-D3(BJ)": 7.4, "r²SCAN-D4": 6.1, "LC-ωPBE-D3(BJ)": 9.5, "ωB97M-V in C-PCM": 14.4}, "energy_without_thermal_terms_by_ωB97M-V_kJ_per_mol": -64.6, "centre": "Ga2", "centre's_charge": 1.04, "centre's_neighbours": [{"atoms": "Ga2–As5", "group": "AsH₂, which leaves", "length_ang": 2.413, "bond_order": 1.0, "charge": -0.08}, {"atoms": "Ga2–O1", "group": "OH", "length_ang": 1.861, "bond_order": 0.66, "charge": -0.86, "hydrogen_bonds_accepted": 1, "angle_from_the_leaving_atom": 128}, {"atoms": "Ga2–O3", "group": "OH₂", "length_ang": 1.982, "bond_order": 0.43, "charge": -0.7, "hydrogen_bonds_accepted": 0, "angle_from_the_leaving_atom": 121}, {"atoms": "Ga2–O4", "group": "OH₂", "length_ang": 2.008, "bond_order": 0.41, "charge": -0.72, "hydrogen_bonds_accepted": 0, "angle_from_the_leaving_atom": 106}, {"atoms": "Ga2–O10", "group": "O(P)", "length_ang": 2.852, "bond_order": 0.11, "charge": -1.04, "hydrogen_bonds_accepted": 1, "angle_from_the_leaving_atom": 79}]}, {"point": "intermediate 1", "what": "an intermediate with the bond whole, and a new group other than water on the metal", "molecules": "AsGaH₇PO₆ + 5 H₂O", "free_energy_at_25_C_kJ_per_mol": {"ωB97M-V": -34.5, "PBE0-D3(BJ)": -45.0, "r²SCAN-D4": -44.7, "LC-ωPBE-D3(BJ)": -36.6, "ωB97M-V in C-PCM": -44.5}, "energy_without_thermal_terms_by_ωB97M-V_kJ_per_mol": -112.9, "centre": "Ga2", "centre's_charge": 1.06, "centre's_neighbours": [{"atoms": "Ga2–As5", "group": "AsH₂, which leaves", "length_ang": 2.418, "bond_order": 1.0, "charge": -0.1}, {"atoms": "Ga2–O3", "group": "OH", "length_ang": 1.865, "bond_order": 0.64, "charge": -0.88, "hydrogen_bonds_accepted": 1, "angle_from_the_leaving_atom": 128}, {"atoms": "Ga2–O4", "group": "OH₂", "length_ang": 1.97, "bond_order": 0.45, "charge": -0.72, "hydrogen_bonds_accepted": 0, "angle_from_the_leaving_atom": 108}, {"atoms": "Ga2–O8", "group": "O(P)", "length_ang": 1.902, "bond_order": 0.54, "charge": -0.96, "hydrogen_bonds_accepted": 0, "angle_from_the_leaving_atom": 111}]}, {"point": "saddle 2", "what": "Between the two ends of its descents, H21 moves from O9 to O14 and H31 moves from O14 to As5.", "unstable_mode_per_cm": "994i", "that_mode_mostly_changes": ["O14–H31", "As5–H31"], "free_energy_at_25_C_kJ_per_mol": {"ωB97M-V": 47.0, "PBE0-D3(BJ)": 25.6, "r²SCAN-D4": 22.9, "LC-ωPBE-D3(BJ)": 28.1, "ωB97M-V in C-PCM": 61.6}, "energy_without_thermal_terms_by_ωB97M-V_kJ_per_mol": -22.9, "centre": "Ga2", "centre's_charge": 1.14, "centre's_neighbours": [{"atoms": "Ga2–As5", "group": "AsH₃, which leaves", "length_ang": 2.421, "bond_order": 0.83, "charge": 0.17}, {"atoms": "Ga2–O3", "group": "OH", "length_ang": 1.833, "bond_order": 0.73, "charge": -0.92, "hydrogen_bonds_accepted": 0, "angle_from_the_leaving_atom": 126}, {"atoms": "Ga2–O4", "group": "OH₂", "length_ang": 1.963, "bond_order": 0.44, "charge": -0.72, "hydrogen_bonds_accepted": 0, "angle_from_the_leaving_atom": 102}, {"atoms": "Ga2–O8", "group": "O(P)", "length_ang": 1.869, "bond_order": 0.59, "charge": -0.98, "hydrogen_bonds_accepted": 0, "angle_from_the_leaving_atom": 112}], "other_changing_bonds": [{"atoms": "As5–H31", "length_ang": 1.677, "bond_order": 0.65}, {"atoms": "O14–H31", "length_ang": 1.374, "bond_order": 0.29}]}, {"point": "intermediate 2", "what": "an intermediate with the bond whole, and a new group other than water on the metal", "molecules": "AsGaH₇PO₆ + 5 H₂O", "free_energy_at_25_C_kJ_per_mol": {"ωB97M-V": -5.0, "PBE0-D3(BJ)": -11.5, "r²SCAN-D4": -13.0, "LC-ωPBE-D3(BJ)": -23.0, "ωB97M-V in C-PCM": 7.3}, "energy_without_thermal_terms_by_ωB97M-V_kJ_per_mol": -67.7, "centre": "Ga2", "centre's_charge": 1.18, "centre's_neighbours": [{"atoms": "Ga2–As5", "group": "AsH₃, which leaves", "length_ang": 2.477, "bond_order": 0.7, "charge": 0.41}, {"atoms": "Ga2–O3", "group": "OH", "length_ang": 1.841, "bond_order": 0.68, "charge": -0.89, "hydrogen_bonds_accepted": 1, "angle_from_the_leaving_atom": 112}, {"atoms": "Ga2–O4", "group": "OH", "length_ang": 1.844, "bond_order": 0.67, "charge": -0.88, "hydrogen_bonds_accepted": 1, "angle_from_the_leaving_atom": 112}, {"atoms": "Ga2–O9", "group": "O(P)", "length_ang": 1.88, "bond_order": 0.55, "charge": -0.97, "hydrogen_bonds_accepted": 0, "angle_from_the_leaving_atom": 107}], "imaginary_modes_counted_as_real_per_cm": ["5i"]}, {"point": "saddle 3", "what": "Between the two ends of its descents, Ga2–As5 breaks.", "unstable_mode_per_cm": "52i", "that_mode_mostly_changes": ["Ga2–As5"], "free_energy_at_25_C_kJ_per_mol": {"ωB97M-V": -4.3, "PBE0-D3(BJ)": 7.0, "r²SCAN-D4": -8.1, "LC-ωPBE-D3(BJ)": -4.7, "ωB97M-V in C-PCM": -3.6}, "energy_without_thermal_terms_by_ωB97M-V_kJ_per_mol": -73.9, "centre": "Ga2", "centre's_charge": 1.25, "centre's_neighbours": [{"atoms": "Ga2–As5", "group": "AsH₃, which leaves", "length_ang": 3.149, "bond_order": 0.23, "charge": 0.2}, {"atoms": "Ga2–O1", "group": "OH", "length_ang": 1.852, "bond_order": 0.68, "charge": -0.94, "hydrogen_bonds_accepted": 0, "angle_from_the_leaving_atom": 86}, {"atoms": "Ga2–O3", "group": "OH₂", "length_ang": 2.001, "bond_order": 0.41, "charge": -0.71, "hydrogen_bonds_accepted": 0, "angle_from_the_leaving_atom": 172}, {"atoms": "Ga2–O4", "group": "OH₂", "length_ang": 2.057, "bond_order": 0.38, "charge": -0.72, "hydrogen_bonds_accepted": 0, "angle_from_the_leaving_atom": 83}, {"atoms": "Ga2–O8", "group": "O(P)", "length_ang": 1.889, "bond_order": 0.54, "charge": -0.99, "hydrogen_bonds_accepted": 0, "angle_from_the_leaving_atom": 75}, {"atoms": "Ga2–O12", "group": "OH₂", "length_ang": 2.042, "bond_order": 0.37, "charge": -0.7, "hydrogen_bonds_accepted": 0, "angle_from_the_leaving_atom": 90}]}, {"point": "the products' complex", "molecules": "GaH₁₀PO₉ + AsH₃ + 2 H₂O", "free_energy_at_25_C_kJ_per_mol": {"ωB97M-V": -24.7, "PBE0-D3(BJ)": -7.3, "r²SCAN-D4": -27.6, "LC-ωPBE-D3(BJ)": -22.2, "ωB97M-V in C-PCM": -16.5}, "energy_without_thermal_terms_by_ωB97M-V_kJ_per_mol": -93.6, "centre": "Ga2", "centre's_charge": 1.3, "centre's_neighbours": [{"atoms": "Ga2–As5", "group": "AsH₃, which leaves", "length_ang": 4.434, "bond_order": 0, "charge": 0.12}, {"atoms": "Ga2–O1", "group": "OH", "length_ang": 1.873, "bond_order": 0.64, "charge": -0.96, "hydrogen_bonds_accepted": 0}, {"atoms": "Ga2–O3", "group": "OH₂", "length_ang": 2.067, "bond_order": 0.36, "charge": -0.7, "hydrogen_bonds_accepted": 0}, {"atoms": "Ga2–O4", "group": "OH₂", "length_ang": 2.053, "bond_order": 0.36, "charge": -0.7, "hydrogen_bonds_accepted": 0}, {"atoms": "Ga2–O8", "group": "O(P)", "length_ang": 1.908, "bond_order": 0.51, "charge": -0.99, "hydrogen_bonds_accepted": 0}, {"atoms": "Ga2–O11", "group": "OH₂", "length_ang": 2.095, "bond_order": 0.32, "charge": -0.68, "hydrogen_bonds_accepted": 0}, {"atoms": "Ga2–O12", "group": "OH₂", "length_ang": 2.064, "bond_order": 0.36, "charge": -0.71, "hydrogen_bonds_accepted": 0}]}], "barrier": {"at_25_C_kJ_per_mol": {"ωB97M-V": 81.5, "PBE0-D3(BJ)": 70.7, "r²SCAN-D4": 67.6, "LC-ωPBE-D3(BJ)": 64.7, "ωB97M-V in C-PCM": 106.1}, "range_over_the_methods_kJ_per_mol": 41.4, "that_range_as_percent_of_ωB97M-V's_barrier": 51, "by_ωB97M-V_it_runs": "from intermediate 1 to saddle 2", "its_parts_by_ωB97M-V_kJ_per_mol": {"energy_in_a_vacuum": 170.0, "the_continuum": -79.9, "zero_point_energy": -11.3, "thermal_enthalpy": -2.0, "minus_T_times_entropy": 4.7}, "the_same_rise_by_the_structures'_B3LYP-D4_kJ_per_mol": 68.0}, "rates": [{"celsius": 25, "barrier_by_ωB97M-V_kJ_per_mol": 81.5, "log10_of_the_rate_per_second_with_1_mol_per_L_of_etchant": {"ωB97M-V": -1.5, "PBE0-D3(BJ)": 0.4, "r²SCAN-D4": 0.9, "LC-ωPBE-D3(BJ)": 1.5, "ωB97M-V in C-PCM": -5.8}}, {"celsius": 80, "barrier_by_ωB97M-V_kJ_per_mol": 82.1, "log10_of_the_rate_per_second_with_1_mol_per_L_of_etchant": {"ωB97M-V": 0.7, "PBE0-D3(BJ)": 2.3, "r²SCAN-D4": 2.8, "LC-ωPBE-D3(BJ)": 3.2, "ωB97M-V in C-PCM": -2.9}}, {"celsius": 160, "barrier_by_ωB97M-V_kJ_per_mol": 83.1, "log10_of_the_rate_per_second_with_1_mol_per_L_of_etchant": {"ωB97M-V": 2.9, "PBE0-D3(BJ)": 4.2, "r²SCAN-D4": 4.6, "LC-ωPBE-D3(BJ)": 5.0, "ωB97M-V in C-PCM": 0.0}}], "net_reaction": {"about": "That bond's reaction with the neutral reagent, between separate molecules in the continuum with no explicit water, each at 1 mol/L but for water, which is pure. Against eight measured equilibria, ωB97M-V's net reactions are 28 kJ/mol (109%) too favourable for the four in which HF replaces a borate's OH, and 6 (47%) off on average for the rest.", "smiles": "O=P(O)(O)O + [OH][Ga]([OH])(<-[OH2])[AsH2] >> O=P(O)(O)[O][Ga]([OH])([OH])<-[OH2] + [AsH3]", "free_energy_at_25_C_kJ_per_mol": {"ωB97M-V": -39.3, "PBE0-D3(BJ)": -33.2, "r²SCAN-D4": -40.7, "LC-ωPBE-D3(BJ)": -42.1, "CCSD(T)": -36.9, "ωB97M-V in C-PCM": -44.6}, "energy_without_thermal_terms_by_ωB97M-V_kJ_per_mol": -46.7}, "other_saddles_or_held_points": {"about": "These are the structures' own B3LYP-D4 energies, with no thermal terms, above the reactants' complex. None is on the paths above.", "list": [{"between": ["intermediate 2", "an intermediate with the bond whole, and no new group other than water on the metal"], "is_a_saddle": true, "energy_kJ_per_mol": 69.1, "changing_bonds_ang": ["Ga–O 2.68"]}, {"between": ["the reactants' complex", "an intermediate with the bond whole, and no new group other than water on the metal"], "is_a_saddle": true, "energy_kJ_per_mol": 88.6, "changing_bonds_ang": ["As–H 1.67", "O–H 1.39"]}]}, "starts_in_the_search": 9171, "series": ["Ga(OH)₂(H₂O) bound to an element of group V, in which what changes is the group that leaves", "M(OH)₂(H₂O)–AsH₂, in which what changes is the element M", "Ga(OH)₂(H₂O)–AsH₂ with each etchant"], "structures_ang": {"the separate cluster": ["O 1.204 1.830 0.206", "Ga 0.105 0.478 -0.433", "O -0.895 -0.061 1.330", "O -1.271 1.436 -1.225", "As 0.986 -1.588 -1.354", "H 2.050 1.479 0.519", "H -0.441 -0.756 1.840", "H -1.039 0.674 1.952", "H -1.886 0.853 -1.692", "H 1.527 -2.030 0.004", "H -0.340 -2.316 -1.146"], "the reactants' complex": ["O -0.338 1.041 2.847", "Ga -1.055 -0.048 1.511", "O 0.551 -1.122 1.197", "O -0.979 1.196 -0.019", "As -3.075 -1.362 1.482", "O 3.714 2.645 0.600", "P 2.395 1.768 0.822", "O 1.528 2.003 -0.395", "O 1.729 2.441 2.100", "O 2.733 0.329 1.119", "O -1.506 0.227 -2.386", "O -2.130 -2.410 -1.737", "O 0.598 -2.237 -1.145", "O 1.276 0.148 -2.377", "H -1.016 1.566 3.297", "H 1.417 -0.597 1.211", "H -1.269 0.811 -0.910", "H -0.059 1.570 -0.172", "H -2.854 -1.885 2.896", "H -3.942 -0.196 1.943", "H 4.403 2.516 1.274", "H 0.545 -1.609 0.303", "H 0.913 1.926 2.431", "H -0.548 0.174 -2.604", "H -1.787 -0.707 -2.259", "H -2.647 -2.380 -0.910", "H -2.570 -3.066 -2.300", "H 0.890 -1.450 -1.662", "H -0.339 -2.380 -1.405", "H 1.948 0.259 -3.066", "H 1.472 0.830 -1.685"], "saddle 1": ["O 0.411 2.390 -0.515", "Ga 0.515 0.675 0.202", "O -1.395 0.168 0.352", "O 0.502 1.034 2.177", "As 2.214 -0.995 -0.179", "O -2.442 0.610 -2.095", "P -1.146 0.782 -3.083", "O -1.558 0.599 -4.503", "O -0.690 2.295 -2.873", "O -0.134 -0.137 -2.453", "O 2.922 1.837 2.936", "O -0.002 -1.407 3.094", "O -0.591 -2.692 -1.707", "O -1.350 -2.402 0.849", "H -0.085 2.985 0.068", "H -1.903 0.325 -0.486", "H 1.397 1.354 2.495", "H 0.335 0.150 2.626", "H 3.175 -0.310 0.793", "H 2.788 -0.255 -1.382", "H -3.201 1.179 -2.307", "H 3.050 2.796 2.855", "H -0.256 2.421 -1.963", "H -1.072 -2.625 -0.085", "H 3.531 1.451 2.286", "H -0.400 -1.857 2.315", "H 0.814 -1.896 3.280", "H -0.451 -1.755 -2.011", "H -1.296 -3.038 -2.274", "H -1.500 -0.807 0.579", "H -2.180 -2.876 1.009"], "intermediate 1": ["O 1.681 2.247 -2.811", "Ga -0.004 0.422 1.870", "O -1.711 0.234 2.598", "O 0.482 -1.442 1.455", "As 1.930 1.472 2.870", "O -0.533 -0.442 -1.767", "P -1.048 0.841 -1.173", "O -0.404 1.190 0.177", "O -2.617 0.842 -1.025", "O -0.837 2.070 -2.132", "O 2.864 -1.290 0.350", "O 2.130 -0.398 -2.130", "O -1.274 -2.529 -0.163", "O -3.306 -0.869 0.827", "H 2.680 -0.955 -0.564", "H -1.685 -0.120 3.500", "H 0.126 2.184 -2.434", "H -0.178 -1.927 0.860", "H 1.678 0.815 4.225", "H 1.154 2.731 3.247", "H -2.965 0.183 -0.337", "H 1.145 -0.515 -2.044", "H -2.106 -2.150 0.194", "H 1.978 1.319 -2.640", "H 3.254 -0.535 0.820", "H 2.404 -0.977 -2.858", "H 1.817 2.389 -3.761", "H -1.030 -1.892 -0.878", "H 1.388 -1.471 1.014", "H -4.229 -0.938 1.113", "H -2.783 -0.488 1.597"], "saddle 2": ["O 1.663 2.165 -2.971", "Ga 0.250 0.709 1.851", "O 1.706 1.647 2.450", "O 0.878 -1.123 1.528", "As -1.818 0.348 3.056", "O -0.688 -0.322 -1.585", "P -1.071 1.029 -0.990", "O -0.059 1.409 0.146", "O -2.508 1.128 -0.540", "O -0.855 2.171 -2.088", "O 3.011 -1.160 0.038", "O 1.851 -0.497 -2.315", "O -1.066 -2.285 0.144", "O -3.395 -0.939 0.834", "H 2.660 -0.915 -0.858", "H 1.837 1.533 3.403", "H 0.079 2.206 -2.453", "H 0.186 -1.674 1.055", "H -2.309 1.670 3.571", "H -1.505 -0.383 4.330", "H -3.145 -0.161 0.241", "H 0.878 -0.501 -2.071", "H -0.955 -3.172 -0.229", "H 1.858 1.206 -2.830", "H 3.598 -0.430 0.292", "H 1.950 -1.135 -3.038", "H 1.740 2.305 -3.927", "H -0.936 -1.635 -0.608", "H 1.724 -1.158 0.965", "H -2.705 -1.612 0.613", "H -2.855 -0.423 1.987"], "intermediate 2": ["O 1.508 -2.081 2.666", "Ga -0.463 1.083 0.581", "O -1.306 1.954 -0.806", "O 0.535 2.191 1.666", "As -2.040 -0.300 1.898", "O 1.456 -1.465 -2.100", "P 0.726 -1.481 -0.704", "O 1.647 -2.457 0.115", "O 0.867 -0.074 -0.072", "O -0.697 -1.936 -0.800", "O 0.586 2.584 -2.650", "O 0.171 0.083 -3.734", "O 1.754 0.514 3.410", "O -2.206 -0.275 -2.319", "H 1.608 -2.320 1.127", "H -1.790 1.294 -1.347", "H -0.007 2.853 2.121", "H 1.328 1.164 2.790", "H -3.198 -0.854 1.129", "H -2.693 0.409 3.044", "H 0.981 -0.873 -2.788", "H 0.394 0.996 -3.425", "H -1.429 -1.506 2.538", "H -0.084 2.421 -1.933", "H 1.438 2.631 -2.190", "H -0.749 -0.051 -3.411", "H 1.616 -1.123 2.918", "H 2.686 0.776 3.448", "H 2.194 -2.558 3.157", "H -1.771 -0.957 -1.746", "H -3.062 -0.642 -2.584"], "saddle 3": ["O 2.239 -0.280 -1.879", "Ga 0.840 -0.211 -0.667", "O -0.312 1.202 -1.491", "O 1.821 1.123 0.554", "As 2.444 -2.347 1.001", "O -0.745 -1.358 3.136", "P -0.741 -0.114 2.099", "O -0.320 -0.732 0.730", "O 0.327 0.821 2.625", "O -2.144 0.442 2.006", "O 1.089 3.426 -0.789", "O -0.071 -1.698 -1.728", "O -2.746 0.951 -0.505", "O -2.684 -1.485 -1.731", "H 3.038 0.110 -1.496", "H 0.059 2.106 -1.337", "H 1.330 1.111 1.442", "H 1.726 2.035 0.192", "H 1.680 -3.622 1.324", "H 2.609 -1.937 2.456", "H -1.478 -1.978 2.990", "H -1.254 1.197 -1.140", "H -1.081 -1.658 -1.737", "H 0.664 4.153 -0.307", "H 3.799 -3.033 0.908", "H -2.594 0.806 0.478", "H 0.220 -1.746 -2.653", "H -3.434 1.628 -0.594", "H 1.666 3.852 -1.444", "H -3.114 -2.145 -1.166", "H -2.830 -0.617 -1.279"], "the products' complex": ["O 3.187 -0.535 -0.931", "Ga 1.457 -0.055 -0.397", "O 1.525 1.720 -1.453", "O 1.303 -1.815 0.650", "As -2.393 -2.160 -1.034", "O -2.082 0.190 1.869", "P -1.154 1.213 0.992", "O -0.372 0.299 0.016", "O -0.232 1.839 2.018", "O -2.067 2.145 0.234", "O 0.670 -1.027 -2.077", "O 2.060 0.931 1.313", "O -0.348 -1.840 2.707", "O -0.834 2.708 -2.083", "H 3.771 0.236 -0.961", "H 0.632 2.108 -1.723", "H 2.164 -2.143 0.955", "H 0.692 -1.810 1.451", "H -3.369 -1.024 -0.760", "H -2.310 -2.589 0.422", "H -2.756 -0.262 1.331", "H 2.063 1.666 -2.258", "H 2.705 1.635 1.136", "H -0.207 -1.440 -1.907", "H -3.484 -3.163 -1.384", "H 0.085 -1.556 3.526", "H 1.231 1.378 1.702", "H -1.011 -1.141 2.512", "H 1.241 -1.734 -2.420", "H -1.355 2.556 -1.244", "H -0.811 3.669 -2.201"]}, "run_times": ["search by a learned potential (OrbMol-v2) plus a model of solvation (31 atoms): 761 s on 32 vCPUs (AMD EPYC).", "convergence of saddles, with the descents to their ends, by B3LYP-D4 in C-PCM water, in PySCF, 8 runs (31 atoms): 797 to 1,364 s each on 16 vCPUs (AMD EPYC).", "relaxation of the lowest candidates by B3LYP-D4 in C-PCM water, in PySCF, 6 runs (31 atoms): 516 to 878 s each on 16 vCPUs (AMD EPYC, Intel Xeon).", "search by a learned potential (OrbMol-v2) plus a model of solvation, 6 runs (11 to 31 atoms): 94 to 2,315 s each on 16 vCPUs (AMD EPYC, Intel Xeon).", "vibrations by B3LYP-D4 in C-PCM water, in PySCF, 11 runs (31 atoms): 948 to 1,895 s each on 32 vCPUs (AMD EPYC, Intel Xeon).", "def2-TZVPD single points in PySCF, in four functionals in SMD water, and in ωB97M-V also in C-PCM and a vacuum, 14 runs (31 atoms): 851 to 1,508 s each on 8 vCPUs (AMD EPYC, Intel Xeon).", "relaxation of the lowest candidates by B3LYP-D4 in C-PCM water, in PySCF, 3 runs (4 to 11 atoms): 17 to 180 s each on 4 vCPUs (AMD EPYC).", "vibrations by B3LYP-D4 in C-PCM water, in PySCF, 3 runs (4 to 11 atoms): 12 to 272 s each on 4 vCPUs (AMD EPYC).", "relaxation of the lowest candidates by B3LYP-D4 in C-PCM water, in PySCF, 3 runs (15 to 20 atoms): 146 to 332 s each on 8 vCPUs (AMD EPYC).", "vibrations by B3LYP-D4 in C-PCM water, in PySCF, 3 runs (15 to 20 atoms): 239 to 352 s each on 16 vCPUs (AMD EPYC, Intel Xeon).", "def2-TZVPD single points in PySCF, in four functionals in SMD water, and in ωB97M-V also in C-PCM and a vacuum, 6 runs (4 to 20 atoms): 29 to 464 s each on 4 vCPUs (AMD EPYC, Intel Xeon).", "search by a learned potential (OrbMol-v2) plus a model of solvation, 2 runs (4 to 8 atoms): 15 to 161 s each on 4 vCPUs (AMD EPYC)."]}